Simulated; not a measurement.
{"series": "Cl atoms in place of O in amorphous InGaZnO₄ of low density (5.53 g/cm³)", "what_changes": "the site, named by the metals about the O that was taken out", "about": "These values are gathered from the members' own records, and the series may have further members that aren't given here. A pair of members is compared in the methods that have both. The methods disagree on it if two put it in opposite orders, each by more than any stated margin, and it's otherwise too close to tell if one is within that margin. Signs are counted likewise. A percentage is null where the mean size is within the margin. Agreement between methods doesn't show that they're right.", "quantities": [{"quantity": "the level (+1/−1) from the conduction edge, in eV"}, {"quantity": "the formation energy at charge +1, in eV"}, {"quantity": "the formation energy at charge −1, in eV"}, {"quantity": "the Fermi level at which the ion at charge +1 would take two electrons and part into a neutral vacancy and a distant ion, from the conduction edge, in eV"}, {"quantity": "the energy of filling the same site's vacancy from ½Cl₂, from charge 0 to +1, with electrons at the conduction edge, in eV"}, {"quantity": "the energy of filling the same site's vacancy from ½Cl₂, from charge +2 to +1, with electrons at the conduction edge, in eV"}, {"quantity": "the barrier of the lowest hop found at charge +1 (Cl moves to another place), in eV", "methods_and_checks": ["Plane-wave PAW DFT in our DFT code, in periodic amorphous cells of about 72 metal atoms that a learned potential quenched and r²SCAN relaxed. r²SCAN found the structures, and the hybrids are single points there. DD-PBE0 has 1/ε∞ of exact exchange, and HISS is a double range-separated hybrid. Each site is an O that was chosen at random, apart from its cell's others. \"HSE06, relaxed\" is no single point, but has each structure converged again in HSE06. At each charge DFT relaxed starting structures about the site. Where a first round of those gave a form of the wanted sort, with an even number of electrons, a learned potential proposed more. The lowest form of that sort was taken, which needn't be the lowest in the cell. Where hops were searched, it then settled, step by step, into any lower minimum that it reaches with its charge kept, either over less than 0.2 eV or, if that minimum is no hop away, by a way no higher than its lowest hop. The film wasn't annealed about it. At +1 it's the ion Cl⁻ at the chosen O's site, or within 2.5 Å of it. At −1, r²SCAN searched for a form that traps two further electrons on metals, of which one lies within 4.2 Å of that site or of the ion. Where there is none, or the level (+1/−1) lies over the conduction edge, it's a shallow donor as far as this search shows, and any such trap is at most metastable. Its starts had the ion at or beside its site, so that form and level are for an ion that has had no time to diffuse away. Parting into a neutral vacancy and a distant ion is often lower, and is estimated apart, where both were calculated. That adds the vacancy's formation energy to that of the added ion that is its cell's lowest in r²SCAN, with no interaction or barrier. Charge 0 wasn't searched, since all three traps of one electron that we tested gave it to the band in a larger cell. A hop moves the defect by over 1.5 Å, or changes which anions are bonded to each other. It keeps its charge all the way, and in r²SCAN has a barrier back of at least 0.15 eV. Ways on which the charge leaves for a band weren't aimed at, and don't count. A move of under 2.5 Å counts only if the ion both loses a metal and gains one. Changing places with an O was hardly searched. A hop may only cross the void that it's in, and leaving that can take several times as much, so the lowest doesn't show how mobile it is. Its hops were aimed at places between the film's atoms. Most leave its own site vacant, though an O may move in. Those by way of a second vacancy, which may be far lower, weren't searched. A hop's barrier is r²SCAN's highest saddle over the start, with no zero-point energy or correction for images. Where it has several, those within 0.1 eV of that one were tested too, and some lower ones, as where its prefactor is large. Its rate adds the waiting time over any of them that lengthens the wait by a quarter or more in some method. An untested one may still be the slowest. A rate is along that one way, and counts no time in any minimum but the start. A hop's end may fall further. A single hop may be undone, so these aren't the activation energies of diffusion. A hop is a site's lowest of its sort in r²SCAN, even where the defect would sooner ionise. A site has no value where none of that sort was converged, and may have none where its search suggests a lower one, so those that have one needn't be typical. Nor has it one in a method in which the hop is shallow, with a filled level at its start or a counted saddle over the conduction edge or within 0.3 eV of it. Of a site's hops that end with the same sort of bonds among anions, only the lowest counts, and none does where a lower way was left unjoined. At 14 sites of seven such defects in two compositions, r²SCAN's search was repeated with about twice the starts and paths. Two, of F and Cl in an O's place, found lower starts and hadn't ended. Of the others' 14 lowest barriers, eight stayed within 0.05 eV, and six fell, by 3 to 23%, so a lower hop is often missed. Converged again in cells four times as large, in r²SCAN at the lower cutoff, 13 barriers moved by 0.06 eV (root mean square; 4% of their mean), and one of them by about 20%. Another, which moves 26 atoms, didn't converge there. At the same structures, 94 r²SCAN barriers, none of them O₂'s, differed in VASP by 0.05 eV (root mean square; 4% of their mean), and the oxide ion's by 9%. Against the RPA at the same structures, 131 barriers of F, Cl, N₂ and the oxide ion differed by 8% in r²SCAN, 4% in HSE06, 5% in DD-PBE0 and 14% in HISS (root mean squares, over their mean of 1.3 eV). These defects' prefactors weren't tested, and nor was the harmonic approximation. We know of no measured barrier or rate that is surely this defect's, so these values are unchecked."], "members": [{"member": "cell 1, site 111 (InGa2)", "note": "Its own metals are InGa.", "r²SCAN": 0.28, "HSE06": 0.27, "DD-PBE0": 0.26, "HISS": 0.27, "HSE06, relaxed": 0.26}, {"member": "cell 2, site 166 (In3Ga)", "r²SCAN": 1.29, "HSE06": 1.41, "DD-PBE0": 1.46, "HISS": 1.63, "HSE06, relaxed": 1.4}, {"member": "cell 3, site 116 (InGaZn)", "note": "Its own metals are InGa. Its defect led to a lower form of the cell. It starts from a lower form than the first search's, into which it settled.", "r²SCAN": 0.98, "HSE06": 1.0, "DD-PBE0": 1.08, "HISS": 1.31, "HSE06, relaxed": 1.01}, {"member": "cell 4, site 130 (In2GaZn)", "note": "Its own metals are In2Zn. It starts from a lower form than the first search's, into which it settled.", "r²SCAN": 0.77, "HSE06": 0.81, "DD-PBE0": 0.85, "HISS": 0.96, "HSE06, relaxed": 0.8}, {"member": "cell 5, site 152 (In2Zn2)", "note": "Its own metals are In2Zn. It starts from a lower form than the first search's, into which it settled.", "r²SCAN": 0.79, "HSE06": 0.79, "DD-PBE0": 0.76, "HISS": 0.69, "HSE06, relaxed": 0.79}, {"member": "cell 6, site 156 (In4)", "note": "Its own metals are InZn. Its defect led to a lower form of the cell. It starts from a lower form than the first search's, into which it settled.", "r²SCAN": 1.58, "HSE06": 1.6, "HISS": 1.79}, {"member": "cell 7, site 136 (InGaZn)", "note": "Its own metals are In2Zn.", "r²SCAN": 1.4, "HSE06": 1.5, "DD-PBE0": 1.52, "HISS": 1.63, "HSE06, relaxed": 1.52}]}]}